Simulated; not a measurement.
{"formula": "BaLa2CrO5", "space_group": "Immm", "property": "magnetocrystalline anisotropy and orbital moments", "method": {"name": "r²SCAN with spin–orbit coupling, by second variation with a local stand-in for r²SCAN's exchange–correlation kernel in the spins' response", "program": "dft", "known_error": "On insulators with first-row d³ or high-spin d⁵ ions in our tests, it missed the measured anisotropy by up to 0.35 meV per magnetic atom."}, "notes": ["The finest k-mesh has 1,080 points, with 159 empty bands and a smearing of 0.1 eV.", "The remaining notes are on the crystal's structure and ground state.", "In our tests on oxides, the gap in r²SCAN with a U missed measured ones by 0.5 eV on average, and was about as often too wide as too narrow.", "r²SCAN+U can choose the wrong magnetic order, or give one to a crystal that really has none."], "caution": "Some of these results are doubtful; see the notes after them.", "structure": {"cell": {"a": 3.87, "b": 6.067, "c": 12.182}, "sites": [["Ba", "2a", 0, 0, 0], ["La", "4j", 0.5, 0, 0.2956], ["Cr", "2c", 0.5, 0.5, 0], ["O", "2d", 0.5, 0, 0.5], ["O", "8l", 0, 0.2446, 0.3545]], "relaxed_in": "r²SCAN+U (U = 1 eV on Cr)", "starting_structure": "a guess, made by putting other elements into a structure that a learned potential had relaxed, and scaling its cell"}, "values": {"anisotropy_constant_MJ_per_m3": null}, "ground_state": {"method": "r²SCAN+U", "program": "dft", "energy_above_hull_meV_per_atom": 112, "magnetic_order": "antiferromagnetic"}, "notes_on_the_results": {"notes": ["None of the figures below is given as a value, since r²SCAN loses the gap that the crystal has in its ground state.", "Spin–orbit coupling is added to the collinear state by second variation. In r²SCAN the spin moments within atomic spheres are Cr ±2.87 μB. This calculation leaves out the U, so its moments and gap differ from the ground state's.", "The easiest direction comes out as b. Spins along c cost 0.031 meV per magnetic atom more, and along a, the hardest, 0.604. The barrier between the first two is K = 0.035 MJ/m³, to within about 0.003 from the k-points and their smearing. The order has less symmetry than the crystal, and this is for the domain whose spins are reversed by the shortest step along [1 −1 1] and kept by that along [111].", "Orbital moments within atomic spheres, in second variation, with the spins along b and then along c, and positive where parallel to the atom's spin: Cr −0.024 and −0.024 μB.", "In the calculated order, spins are opposed in all of the Cr–Cr pairs at 3.87 Å. The real crystal's pattern can be another.", "The remaining notes are on the crystal's structure and ground state.", "The lowest calculated mixture of competing phases rests on the fitted energy of Cr, with which that metal's compounds are usually off by 0.1 eV for each of its atoms, and seldom by over 0.3. Alloys and other metal-rich compounds of Cr are left out in r²SCAN+U, and one of them might lower the mixture."]}, "run_times": {"this_property": ["r²SCAN single point with force-theorem magnetic anisotropy, 3 runs (18 atoms, spin-polarised): from 42 s (63 k-points) to 4.3 min (135 k-points, 1,080-point k-mesh for the non-self-consistent bands) on 16 vCPUs (AMD EPYC), summing to 5.9 min.", "pymatgen, Ewald sums of magnetic dipoles: 1 s on 4 vCPUs (Intel Xeon).", "Together these used 94 vCPU-minutes."]}}